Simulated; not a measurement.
{"formula": "Hf2MoCo", "space_group": "Fm-3m", "property": "magnetic ordering temperature, exchange couplings and magnons", "method": {"name": "r²SCAN linear response, with a classical Monte Carlo", "program": "The DFT code and UppASD 6.0.2"}, "notes": ["The spins are turned slightly, with all the electrons free to relax, and the energy is mapped on E = −Σ J e·e over pairs of unit vectors, so a positive J favours parallel spins.", "The model leaves out anisotropy, which can hold a collinear order against a small gain.", "The Curie–Weiss temperature is much rougher than an ordering temperature, and can have the wrong sign where couplings compete.", "A coupling's neighbours are the number of such pairs that an atom of its first site has, on average.", "The values leave out spin–orbit coupling.", "The remaining notes are on the crystal's structure and ground state.", "r²SCAN puts the magnetic metals Cr, Fe and Co too low in energy beside many of their compounds, so one that has been made can seem unstable, most of all where that element is among its competing phases.", "r²SCAN can give a metal moments that are too large, or that the real one lacks, and can choose the wrong order."], "caution": "Some of these results are doubtful; see the notes after them.", "values": {"neel_temperature_K": null, "mean_field_temperature_K": null, "curie_weiss_temperature_K": -483, "model_keeps_the_order": false, "magnon_bandwidth_meV": null, "mean_spins_by_hirshfeld_partitioning_μB": {"Co": 1.06}, "chief_couplings": [{"pair": "Co–Co", "distance_Å": 4.57, "neighbours": 12, "spins": "half opposed", "J_meV": -5.87}, {"pair": "Co–Co", "distance_Å": 6.46, "neighbours": 6, "spins": "opposed", "J_meV": -5.8}, {"pair": "Co–Co", "distance_Å": 7.91, "neighbours": 12, "spins": "parallel", "J_meV": -0.78}, {"pair": "Co–Co", "distance_Å": 7.91, "neighbours": 12, "spins": "opposed", "J_meV": -0.42}, {"pair": "Co–Co", "distance_Å": 9.14, "neighbours": 6, "spins": "parallel", "J_meV": -1.22}, {"pair": "Co–Co", "distance_Å": 9.14, "neighbours": 6, "spins": "parallel", "J_meV": -0.66}, {"pair": "Co–Co", "distance_Å": 12.92, "neighbours": 6, "spins": "parallel", "J_meV": -1.43}, {"pair": "Co–Co", "distance_Å": 13.7, "neighbours": 36, "spins": "half opposed", "J_meV": {"from": -0.18, "to": 0.62}}]}, "structure": {"cell": {"a": 6.46}, "sites": [["Hf", "8c", 0.25, 0.25, 0.25], ["Mo", "4a", 0, 0, 0], ["Co", "4b", 0.5, 0.5, 0.5]], "relaxed_in": "r²SCAN", "starting_structure": "a calculated one from the Alexandria database"}, "ground_state": {"method": "r²SCAN", "program": "dft", "energy_above_hull_meV_per_atom": 133, "magnetic_order": "antiferromagnetic"}, "notes_on_the_results": {"notes": ["The state that began with all its spins parallel has lost its moments, and lies 31 meV per spin above this order in r²SCAN, which is far less than parallel spins do in the model. So its spins don't follow the model, and none of these values can be relied on.", "In this calculation it is a metal. The moment on Hf (0.13 μB) counts as induced, and not as a spin. Induced moments are by Hirshfeld's partitioning. The spins of Co are given the atoms' own moments, by Hirshfeld's partitioning, since the DFT code's figure for the moment that turns with each is much smaller, or of the other sign. The magnons depend on that choice, and are rough.", "All of one atom's couplings add up to: Co +7.82 meV. In such a sum each counts as positive where it favours this order. The model fades them out between 12 and 24 Å, and each sum is of the faded ones, though the chief couplings are given whole. Couplings that aren't listed change these sums markedly. Pairs that the crystal's symmetry relates have different couplings in this order, which no Heisenberg model on a rigid lattice would give. The couplings are therefore averaged, and then add up to: Co +6.05 meV. In the model, parallel spins lie 65 meV per spin above this order, with the structure held.", "Cooled in UppASD, the model ends in a spiral or canted state, 11 meV per spin below this order. That gain is 77.9% of the cooled state's energy. In that state the Co–Co pairs at 4.57 Å that are parallel in this order have a mean cosine of −0.39, and the Co–Co pairs at 4.57 Å that are opposed in this order have a mean cosine of +0.11. That is for the averaged couplings. With those that were calculated, a small turn lowers this order's energy markedly, so a canted state or another order may lie lower.", "In a classical Monte Carlo (UppASD) the cooled state orders at 48 K, against 102 K in mean field. Since that state isn't the collinear order that was calculated, neither of its temperatures is given as a value. Couplings from small turns may not hold so far from the calculated order, so they suggest only that turning some spins would lower it. Moments this small change their size as they turn, which the model leaves out, so the temperatures may be wrong by a factor of two or more.", "The response is on a k-mesh of 864 points, with a smearing of 0.1 eV.", "A metal's distant couplings converge slowly. In our test on 142 metals of up to 16 atoms, by the force theorem, a k-mesh 1.5 times as fine, with the couplings faded out by 36 Å, changed the mean-field temperature by a median 1%. It changed those stiffnesses and magnon speeds that we would give as values by a median 3%, and one in ten by over 14%, and it reversed the order's stability against small turns in 9 of the metals."]}, "run_times": {"this_property": ["r²SCAN single point (8 atoms, 108 k-points, spin-polarised, light settings): 19 s on 4 vCPUs (Intel Xeon).", "r²SCAN single point with exchange couplings (8 atoms, 864 k-points, spin-polarised): 8.8 min on 16 vCPUs (Intel Xeon).", "UppASD, classical Heisenberg Monte Carlo temperature scan with the model's ground state (2 spins and 886 couplings per cell, supercells of some thousands of spins): 15 min on 2 vCPUs (AMD EPYC).", "Together these used 2.8 vCPU-hours."]}}